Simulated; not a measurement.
{"series": "Responses to fields and strains: AlN with n Sc on cation sites, in a cell of 48 formula units, with the dopants in quasi-random arrangement 2, stress-free", "what_changes": "the number n", "about": "These values are gathered from the members' own records, and the series may have further members that aren't given here. A pair of members is compared in the methods that have both. The methods disagree on it if two put it in opposite orders, each by more than any stated margin, and it's otherwise too close to tell if one is within that margin. Signs are counted likewise. A percentage is null where the mean size is within the margin. Agreement between methods doesn't show that they're right.", "quantities": [{"quantity": "the wurtzite phase's static permittivity along c", "methods_and_checks": ["DFT, for one domain at 0 K, from structures that the learned potential PET-MAD proposed. Each functional has its own relaxations. Against measurements, the static permittivity of stress-free cells in r²SCAN+rVV10 had errors of −35 to +15% (9 values) in AlN and its alloys."], "members": [{"member": "n = 0 (Al48N48)", "r²SCAN+rVV10": 9.15, "r²SCAN": 9.17, "PBEsol": 9.79, "LDA": 9.53, "HSE06": 9.15}, {"member": "n = 8 (Al40Sc8N48)", "r²SCAN+rVV10": 10.77, "r²SCAN": 10.79, "PBEsol": 11.51, "LDA": 11.26, "HSE06": 10.71}, {"member": "n = 12 (Al36Sc12N48)", "r²SCAN+rVV10": 11.78, "r²SCAN": 11.79, "PBEsol": 12.6, "LDA": 12.37, "HSE06": 11.67}, {"member": "n = 16 (Al32Sc16N48)", "r²SCAN+rVV10": 12.97, "r²SCAN": 12.93, "PBEsol": 13.96, "LDA": 13.8, "HSE06": 12.81}, {"member": "n = 20 (Al28Sc20N48)", "r²SCAN+rVV10": 14.5, "r²SCAN": 14.35, "PBEsol": 15.98, "LDA": 16.21, "HSE06": 14.27}, {"member": "n = 24 (Al24Sc24N48)", "r²SCAN+rVV10": 19.63, "r²SCAN": 18.44, "HSE06": 19.5}], "agreement": {"margin": 0.05, "all methods": {"on_each_member's_sign": {"agree": 6, "disagree": 0}, "on_each_pair's_order": {"agree": 15, "disagree": 0}}, "r²SCAN against r²SCAN+rVV10": {"on_each_member's_sign": {"agree": 6, "disagree": 0}, "on_each_pair's_order": {"agree": 15, "disagree": 0}, "mean_difference": -0.222, "mean_absolute_difference_as_percent_of_the_mean_size": 1.8, "mean_absolute_difference_in_changes_between_members_as_percent_of_their_mean_size": 10.2}, "HSE06 against r²SCAN+rVV10": {"on_each_member's_sign": {"agree": 6, "disagree": 0}, "on_each_pair's_order": {"agree": 15, "disagree": 0}, "mean_difference": -0.115, "mean_absolute_difference_as_percent_of_the_mean_size": 0.9, "mean_absolute_difference_in_changes_between_members_as_percent_of_their_mean_size": 2.3}, "PBEsol against r²SCAN+rVV10": {"on_each_member's_sign": {"agree": 5, "disagree": 0}, "on_each_pair's_order": {"agree": 10, "disagree": 0}, "mean_difference": 0.934, "mean_absolute_difference_as_percent_of_the_mean_size": 7.9, "mean_absolute_difference_in_changes_between_members_as_percent_of_their_mean_size": 15.0}, "LDA against r²SCAN+rVV10": {"on_each_member's_sign": {"agree": 5, "disagree": 0}, "on_each_pair's_order": {"agree": 10, "disagree": 0}, "mean_difference": 0.8, "mean_absolute_difference_as_percent_of_the_mean_size": 6.8, "mean_absolute_difference_in_changes_between_members_as_percent_of_their_mean_size": 23.3}}}, {"quantity": "the wurtzite phase's e33, in C/m²", "methods_and_checks": ["DFT, for one domain at 0 K, from structures that the learned potential PET-MAD proposed. Each functional has its own relaxations. Against measurements, the constants e of stress-free cells in r²SCAN+rVV10 had errors of −13 to +24% (14 values) in AlN and its alloys."], "members": [{"member": "n = 0 (Al48N48)", "r²SCAN+rVV10": 1.51, "r²SCAN": 1.46, "PBEsol": 1.59, "LDA": 1.64, "HSE06": 1.53}, {"member": "n = 8 (Al40Sc8N48)", "r²SCAN+rVV10": 1.93, "r²SCAN": 1.87, "PBEsol": 2.02, "LDA": 2.11, "HSE06": 1.95}, {"member": "n = 12 (Al36Sc12N48)", "r²SCAN+rVV10": 2.23, "r²SCAN": 2.15, "PBEsol": 2.34, "LDA": 2.46, "HSE06": 2.24}, {"member": "n = 16 (Al32Sc16N48)", "r²SCAN+rVV10": 2.55, "r²SCAN": 2.45, "PBEsol": 2.71, "LDA": 2.87, "HSE06": 2.56}, {"member": "n = 20 (Al28Sc20N48)", "r²SCAN+rVV10": 3.03, "r²SCAN": 2.88, "PBEsol": 3.32, "LDA": 3.61, "HSE06": 3.02}, {"member": "n = 24 (Al24Sc24N48)", "r²SCAN+rVV10": 4.15, "r²SCAN": 3.91, "HSE06": 4.21}], "agreement": {"margin": 0.015, "all methods": {"on_each_member's_sign": {"agree": 6, "disagree": 0}, "on_each_pair's_order": {"agree": 15, "disagree": 0}}, "r²SCAN against r²SCAN+rVV10": {"on_each_member's_sign": {"agree": 6, "disagree": 0}, "on_each_pair's_order": {"agree": 15, "disagree": 0}, "mean_difference": -0.113, "mean_absolute_difference_as_percent_of_the_mean_size": 4.4, "mean_absolute_difference_in_changes_between_members_as_percent_of_their_mean_size": 7.4}, "HSE06 against r²SCAN+rVV10": {"on_each_member's_sign": {"agree": 6, "disagree": 0}, "on_each_pair's_order": {"agree": 15, "disagree": 0}, "mean_difference": 0.0183, "mean_absolute_difference_as_percent_of_the_mean_size": 0.8, "mean_absolute_difference_in_changes_between_members_as_percent_of_their_mean_size": 2.3}, "PBEsol against r²SCAN+rVV10": {"on_each_member's_sign": {"agree": 5, "disagree": 0}, "on_each_pair's_order": {"agree": 10, "disagree": 0}, "mean_difference": 0.146, "mean_absolute_difference_as_percent_of_the_mean_size": 6.5, "mean_absolute_difference_in_changes_between_members_as_percent_of_their_mean_size": 13.4}, "LDA against r²SCAN+rVV10": {"on_each_member's_sign": {"agree": 5, "disagree": 0}, "on_each_pair's_order": {"agree": 10, "disagree": 0}, "mean_difference": 0.288, "mean_absolute_difference_as_percent_of_the_mean_size": 12.8, "mean_absolute_difference_in_changes_between_members_as_percent_of_their_mean_size": 28.4}}}, {"quantity": "the wurtzite phase's d33 with its plane clamped, in pm/V", "methods_and_checks": ["DFT, for one domain at 0 K, from structures that the learned potential PET-MAD proposed. Each functional has its own relaxations. Against measurements, the constants d of stress-free cells in r²SCAN+rVV10 had errors of −22 to +28% (9 values) in AlN and its alloys."], "members": [{"member": "n = 0 (Al48N48)", "r²SCAN+rVV10": 3.92, "r²SCAN": 3.81, "PBEsol": 4.48, "LDA": 4.43, "HSE06": 4.02}, {"member": "n = 8 (Al40Sc8N48)", "r²SCAN+rVV10": 6.67, "r²SCAN": 6.42, "PBEsol": 7.64, "LDA": 7.73, "HSE06": 6.81}, {"member": "n = 12 (Al36Sc12N48)", "r²SCAN+rVV10": 9.03, "r²SCAN": 8.61, "PBEsol": 10.47, "LDA": 10.78, "HSE06": 9.15}, {"member": "n = 16 (Al32Sc16N48)", "r²SCAN+rVV10": 12.19, "r²SCAN": 11.49, "PBEsol": 14.59, "LDA": 15.23, "HSE06": 12.31}, {"member": "n = 20 (Al28Sc20N48)", "note": "Its own record lists a doubt. The wurtzite phase's softest strain has a modulus of 66 GPa in r²SCAN+rVV10, 69 GPa in r²SCAN, 45 GPa in PBEsol, 39 GPa in LDA and 66 GPa in HSE06, so the constants d that involve it are uncertain.", "r²SCAN+rVV10": 18.33, "r²SCAN": 16.97, "PBEsol": 23.79, "LDA": 26.08, "HSE06": 18.42}, {"member": "n = 24 (Al24Sc24N48)", "r²SCAN+rVV10": 33.43, "r²SCAN": 31.63, "HSE06": 35.53}], "agreement": {"margin": 0.05, "all methods": {"on_each_member's_sign": {"agree": 6, "disagree": 0}, "on_each_pair's_order": {"agree": 15, "disagree": 0}}, "r²SCAN against r²SCAN+rVV10": {"on_each_member's_sign": {"agree": 6, "disagree": 0}, "on_each_pair's_order": {"agree": 15, "disagree": 0}, "mean_difference": -0.773, "mean_absolute_difference_as_percent_of_the_mean_size": 5.6, "mean_absolute_difference_in_changes_between_members_as_percent_of_their_mean_size": 6.5}, "HSE06 against r²SCAN+rVV10": {"on_each_member's_sign": {"agree": 6, "disagree": 0}, "on_each_pair's_order": {"agree": 15, "disagree": 0}, "mean_difference": 0.445, "mean_absolute_difference_as_percent_of_the_mean_size": 3.2, "mean_absolute_difference_in_changes_between_members_as_percent_of_their_mean_size": 5.5}, "PBEsol against r²SCAN+rVV10": {"on_each_member's_sign": {"agree": 5, "disagree": 0}, "on_each_pair's_order": {"agree": 10, "disagree": 0}, "mean_difference": 2.17, "mean_absolute_difference_as_percent_of_the_mean_size": 21.6, "mean_absolute_difference_in_changes_between_members_as_percent_of_their_mean_size": 32.7}, "LDA against r²SCAN+rVV10": {"on_each_member's_sign": {"agree": 5, "disagree": 0}, "on_each_pair's_order": {"agree": 10, "disagree": 0}, "mean_difference": 2.82, "mean_absolute_difference_as_percent_of_the_mean_size": 28.1, "mean_absolute_difference_in_changes_between_members_as_percent_of_their_mean_size": 47.9}}}, {"quantity": "the wurtzite phase's thickness coupling kt², in %", "methods_and_checks": ["DFT, for one domain at 0 K, from structures that the learned potential PET-MAD proposed. Each functional has its own relaxations. Against measurements, the coupling of stress-free cells in r²SCAN+rVV10 had errors of −4 to +94% (7 values) in AlN and its alloys."], "members": [{"member": "n = 0 (Al48N48)", "r²SCAN+rVV10": 6.8, "r²SCAN": 6.4, "PBEsol": 7.6, "LDA": 7.9, "HSE06": 7.1}, {"member": "n = 8 (Al40Sc8N48)", "r²SCAN+rVV10": 11.9, "r²SCAN": 11.2, "PBEsol": 13.1, "LDA": 14.1, "HSE06": 12.3}, {"member": "n = 12 (Al36Sc12N48)", "r²SCAN+rVV10": 16.2, "r²SCAN": 15.0, "PBEsol": 18.0, "LDA": 19.5, "HSE06": 16.5}, {"member": "n = 16 (Al32Sc16N48)", "r²SCAN+rVV10": 21.3, "r²SCAN": 19.7, "PBEsol": 24.3, "LDA": 26.4, "HSE06": 21.7}, {"member": "n = 20 (Al28Sc20N48)", "r²SCAN+rVV10": 30.2, "r²SCAN": 27.8, "PBEsol": 35.9, "LDA": 39.6, "HSE06": 30.6}, {"member": "n = 24 (Al24Sc24N48)", "r²SCAN+rVV10": 44.4, "r²SCAN": 43.1, "HSE06": 46.4}], "agreement": {"margin": 0.15, "all methods": {"on_each_member's_sign": {"agree": 6, "disagree": 0}, "on_each_pair's_order": {"agree": 15, "disagree": 0}}, "r²SCAN against r²SCAN+rVV10": {"on_each_member's_sign": {"agree": 6, "disagree": 0}, "on_each_pair's_order": {"agree": 15, "disagree": 0}, "mean_difference": -1.27, "mean_absolute_difference_as_percent_of_the_mean_size": 5.8, "mean_absolute_difference_in_changes_between_members_as_percent_of_their_mean_size": 5.2}, "HSE06 against r²SCAN+rVV10": {"on_each_member's_sign": {"agree": 6, "disagree": 0}, "on_each_pair's_order": {"agree": 15, "disagree": 0}, "mean_difference": 0.633, "mean_absolute_difference_as_percent_of_the_mean_size": 2.9, "mean_absolute_difference_in_changes_between_members_as_percent_of_their_mean_size": 3.5}, "PBEsol against r²SCAN+rVV10": {"on_each_member's_sign": {"agree": 5, "disagree": 0}, "on_each_pair's_order": {"agree": 10, "disagree": 0}, "mean_difference": 2.5, "mean_absolute_difference_as_percent_of_the_mean_size": 14.5, "mean_absolute_difference_in_changes_between_members_as_percent_of_their_mean_size": 20.6}, "LDA against r²SCAN+rVV10": {"on_each_member's_sign": {"agree": 5, "disagree": 0}, "on_each_pair's_order": {"agree": 10, "disagree": 0}, "mean_difference": 4.22, "mean_absolute_difference_as_percent_of_the_mean_size": 24.4, "mean_absolute_difference_in_changes_between_members_as_percent_of_their_mean_size": 34.7}}}, {"quantity": "the wurtzite phase's C33, in GPa", "methods_and_checks": ["DFT, for one domain at 0 K, from structures that the learned potential PET-MAD proposed. Each functional has its own relaxations. Against measurements, the stiffness of stress-free cells in r²SCAN+rVV10 had errors of −16 to +14% (19 values) in AlN and its alloys."], "members": [{"member": "n = 0 (Al48N48)", "r²SCAN+rVV10": 384.0, "r²SCAN": 384.0, "PBEsol": 354.0, "LDA": 371.0, "HSE06": 381.0}, {"member": "n = 8 (Al40Sc8N48)", "r²SCAN+rVV10": 290.0, "r²SCAN": 291.0, "PBEsol": 264.0, "LDA": 274.0, "HSE06": 287.0}, {"member": "n = 12 (Al36Sc12N48)", "r²SCAN+rVV10": 247.0, "r²SCAN": 249.0, "PBEsol": 223.0, "LDA": 228.0, "HSE06": 245.0}, {"member": "n = 16 (Al32Sc16N48)", "r²SCAN+rVV10": 209.0, "r²SCAN": 213.0, "PBEsol": 186.0, "LDA": 189.0, "HSE06": 208.0}, {"member": "n = 20 (Al28Sc20N48)", "r²SCAN+rVV10": 165.0, "r²SCAN": 170.0, "PBEsol": 140.0, "LDA": 139.0, "HSE06": 164.0}, {"member": "n = 24 (Al24Sc24N48)", "r²SCAN+rVV10": 124.0, "r²SCAN": 124.0, "HSE06": 118.0}], "agreement": {"margin": 1.5, "all methods": {"on_each_member's_sign": {"agree": 6, "disagree": 0}, "on_each_pair's_order": {"agree": 15, "disagree": 0}}, "r²SCAN against r²SCAN+rVV10": {"on_each_member's_sign": {"agree": 6, "disagree": 0}, "on_each_pair's_order": {"agree": 15, "disagree": 0}, "mean_difference": 2.0, "mean_absolute_difference_as_percent_of_the_mean_size": 0.8, "mean_absolute_difference_in_changes_between_members_as_percent_of_their_mean_size": 2.2}, "HSE06 against r²SCAN+rVV10": {"on_each_member's_sign": {"agree": 6, "disagree": 0}, "on_each_pair's_order": {"agree": 15, "disagree": 0}, "mean_difference": -2.67, "mean_absolute_difference_as_percent_of_the_mean_size": 1.1, "mean_absolute_difference_in_changes_between_members_as_percent_of_their_mean_size": 1.9}, "PBEsol against r²SCAN+rVV10": {"on_each_member's_sign": {"agree": 5, "disagree": 0}, "on_each_pair's_order": {"agree": 10, "disagree": 0}, "mean_difference": -25.6, "mean_absolute_difference_as_percent_of_the_mean_size": 9.9, "mean_absolute_difference_in_changes_between_members_as_percent_of_their_mean_size": 3.1}, "LDA against r²SCAN+rVV10": {"on_each_member's_sign": {"agree": 5, "disagree": 0}, "on_each_pair's_order": {"agree": 10, "disagree": 0}, "mean_difference": -18.8, "mean_absolute_difference_as_percent_of_the_mean_size": 7.3, "mean_absolute_difference_in_changes_between_members_as_percent_of_their_mean_size": 5.8}}}]}